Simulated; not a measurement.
{"defect": "Ge in place of Si", "place": "3.0 Å into the amorphous SiO₂ from interface 1, strained Si₀.₅Ge₀.₅(001) under SiO₂", "stack": "SiO₂ on strained Si₀.₅Ge₀.₅(001)", "series": ["Ge on the Si site of amorphous SiO₂ in a stack of SiO₂ on strained Si₀.₅Ge₀.₅(001), by its depth at interface 1, strained Si₀.₅Ge₀.₅(001) under SiO₂"], "model": "The clean cell has 208 atoms and is 10.9 × 10.9 Å in the plane. It repeats 18 Å of Si₀.₅Ge₀.₅ and 12 Å of amorphous SiO₂, with no vacuum. In the plane the Si₀.₅Ge₀.₅ has r²SCAN's lattice constant of Si (a = 5.444 Å). The alloy is ordered, but its atoms that bond to the film's anions are all Si, and so are those that bear H. Its band edges are those of a 16-atom cell, which in r²SCAN lay within 0.06 eV (about 10% of the gap) of the mean of six random 64-atom ones. The film is one small, fully bonded network of about 2.2 g/cm³, which stands in for the glass. The channel's atoms with one, two and three bonds to O number 2, 5 and 2 at interface 1, and 2, 5 and 0 at interface 2. The cell has the bonds of a model of SiO₂ on Si(001). That is one of 48 networks that were annealed by switching bonds under a model of springs, with six H atoms on chosen sorts of site. The learned potential PET-MAD relaxed the lowest, and r²SCAN chose among eight for a low energy, a clean gap, a small field in the channel and a usual density. The cell was aged until 47 anneals and pushes with PET-MAD proposed nothing that r²SCAN put 0.01 eV lower. r²SCAN then relaxed its atoms and its period. A real interface has many local structures, and this is only one. The disorder of so small a cell leaves a built-in field of about 0.5 V/nm in the film, in HSE06, which shifts its levels with depth.", "method": "Plane-wave PAW DFT in our DFT code, with waves that fade out about a cutoff of 510 eV and end at 561, the one k-point (¼, ¼, ¼) and 0.01 eV of Gaussian smearing. The meta-GGA r²SCAN and the screened hybrid HSE06 each relaxed all the atoms, at a fixed lattice. The learned potential PET-MAD, which knows no charge, relaxed 48 starts near this site and proposed 10 forms. Rough neutral single points, and then the relaxed states' orbitals, suggested which charges could be stable with the Fermi level between about -1.6 and 2.5 eV on HSE06's scale below. No charge past ±4 was tried, nor past ±2 in a cell that differs from the clean one only by an O atom or an added H. r²SCAN relaxed the likeliest forms, and some that were built by rule, with the charge 0, −1 or −2. In each charge that it held, it also relaxed any new form among the lowest two that another learned potential found from those forms and 32 or more distortions. That search had two rounds, whose starts and forms are counted together, repeats included. The second had more and other distortions, and handed up to twice as many forms to r²SCAN. HSE06 relaxed the lowest of them and further starts, with the charge 0 or −1. Each charge's lowest state was then solved again, in every functional, with a free spin and a search for lower electronic states. A charge counts only if it stays at the defect. Its periodic images are removed by this study's own solution of Komsa and Pasquarello's model, with a Gaussian charge and a fitted dipole between layers of calculated permittivity, lined up at the far atoms. As a check, HSE06 relaxed each state again in a cell of twice the area, without that search. A layer's band edges are calculated apart, in the same functional on a k-mesh, and lined up by the potential at its inner atoms. They are the bulk material's, and lack a thin layer's confinement, though a monolayer's are those of the lone sheet. A crystal's have r²SCAN's shift from spin–orbit coupling, which nothing else has, and a glass's lie in the tails of its bands. No energy has vibrations or temperature.", "known_errors": "Against 10 measured levels of dangling bonds at Si and SiC under SiO₂, HSE06 was 0.58 eV off on average (28% of the gap). That failed our check, as it did no better between like cases than predicting no change. On Si its +1/0 levels were on average 0.31 eV too low (28%), and its 0/−1 levels 0.13 eV too high (12%). On SiC those of a C adatom over a second-layer C, which may not be the measured centre, were 2.01 eV too high (62%). Against 46 measured levels of main-group defects in bulk crystals, placed in the middle of such stacks' channels, HSE06 gave a value for 43, and was 0.13 eV off on average (7% of the gap). That missed our marks, but beat predicting no change between like cases. Against 24 measured levels of transition metals placed likewise, HSE06 was 0.18 eV off on average (13% of the gap). That passed our check. Against 9 measured levels in insulators, which are less surely assigned, HSE06 gave a value for 7, and was 0.54 eV off on average (8% of the insulator's calculated gap), mostly too low. That missed our marks, but beat predicting no change between like cases. Against 36 measured valence offsets at insulators, HSE06 was 0.73 eV off on average (36% of their size), mostly too low. That missed our marks, but beat predicting no change between like cases. HSE06's isotropic hyperfine couplings were a median of 22% from 9 measured ones. That missed our marks, but beat predicting no change between like cases. This stack's HSE06 barrier for electrons from Si₀.₅Ge₀.₅ into amorphous SiO₂, as a mean over its interfaces, is 0.70 eV (23%) under one laboratory's measurement. A 4×4 k-mesh moved r²SCAN's formation energies of seven defects by up to 0.03 eV (about 1%) in a stack on Si that is 12 Å wide, and a Si vacancy's by 0.18 eV (about 5%) in one of 11 Å. The search for forms had one round unless the method says two, and it can miss a lower one, above all in a glass. After one round, a harder search put some charge over 0.1 eV lower in r²SCAN in 18 of 70 random defects, by 0.55 eV on average (19% of those formation energies) and up to 1.3. After two, a third round did so in 8 of 50 others, by 0.47 eV on average (23% of those formation energies) and up to 1.0. A state with fewer than two unpaired electrons had our DFT code's light search for lower electronic states, and its standard one lowered none of 180 such states. In 139 defects, VASP's r²SCAN levels on the same structures differed by 0.02 eV on average (0.8% of the first layer's HSE06 gap).", "notes": ["None of the other charges that were tried gave HSE06 a deep level in that range. This cell can't show a shallow level.", "The defect may have further levels in its own layer's wider gap, since a charge whose orbital lies in the bands of Si₀.₅Ge₀.₅ can't be kept on it here."], "conventions": "Edges, levels and orbitals count from each functional's own valence edge of Si₀.₅Ge₀.₅, where that layer comes nearest to the defect. A formation energy has the Fermi level there, and exchanges atoms with Ge and Si. A solid element has its r²SCAN structure, a dense k-mesh, and no spin unless it's Cr, Mn, Fe, Co or Ni. Atoms keep their numbers in the clean stack. The near atoms' places count from the defect's centre, with z across the layers. Each is at its periodic image nearest that, so a bond may cross the cell's edge. An IAO charge is an atom's charge in our DFT code's intrinsic atomic orbitals.", "the_site_in_the_clean_stack_in_HSE06": {"atoms": [{"atom": "Si135", "bonds_angstrom": ["O 1.604", "O 1.611", "O 1.623", "O 1.624"], "bond_angles_degrees": [106.6, 106.9, 107.3, 107.4, 114.1, 114.6], "iao_charge": 1.84}]}, "band_edges_eV": {"HSE06": {"Si₀.₅Ge₀.₅": {"valence": 0.0, "conduction": 0.74}, "amorphous SiO₂": {"valence": -4.17, "conduction": 3.3}}, "HISS": {"Si₀.₅Ge₀.₅": {"valence": 0.0, "conduction": 0.98}, "amorphous SiO₂": {"valence": -4.71, "conduction": 3.83}}, "TASK": {"Si₀.₅Ge₀.₅": {"valence": 0.0, "conduction": 0.72}, "amorphous SiO₂": {"valence": -3.98, "conduction": 4.52}}, "r²SCAN": {"Si₀.₅Ge₀.₅": {"valence": 0.0, "conduction": 0.42}, "amorphous SiO₂": {"valence": -3.55, "conduction": 2.81}}, "G₀W₀ from HSE06, in the bulk crystal, on HSE06's scale, with no like correction to the defect's levels": {"known_error": "G₀W₀'s edges aren't shown to be better than the hybrids'. It has no vertex terms or vibrations, its gap of Si is 1.41 eV, or 26% over the 1.12 measured at room temperature, and a start from r²SCAN made seven crystals' gaps 6 to 15% narrower.", "Si₀.₅Ge₀.₅": {"valence": -0.55, "conduction": 0.43}}}, "lowest held charges as the Fermi level rises through the gap of Si₀.₅Ge₀.₅": {"HSE06": ["0"], "HISS": ["0"], "TASK": ["0"], "r²SCAN": ["0"]}, "charge_states": [{"charge": "0", "formation_energy_eV": {"HSE06": 3.75, "HISS": 3.96, "r²SCAN": 3.84}, "in_HSE06": {"net_spin_moment_mu_B": 0, "atoms": [{"atom": "Ge209", "bonds_angstrom": {"O169": 1.718, "O172": 1.727, "O206": 1.738, "O174": 1.741}, "bond_angles_degrees": [104.7, 106.2, 107.4, 107.7, 114.6, 116.6], "iao_charge": 1.71}], "new_bonds_angstrom": {"O169–Ge209": 1.72, "O172–Ge209": 1.73, "O174–Ge209": 1.74, "O206–Ge209": 1.74}, "largest_move_of_a_host_atom_angstrom": {"within 5 Å": 0.21, "beyond": 0.12}, "included_correction_for_periodic_images_eV": 0.0, "near_atoms_angstrom": {"Ge209": [0.0, 0.0, 0.0], "O169": [1.43, 0.64, 0.71], "O172": [-1.12, 1.31, 0.01], "O206": [-0.75, -1.28, 0.91], "O174": [0.43, -0.64, -1.56], "Si117": [-1.07, -2.8, 0.42], "Si127": [-0.93, 2.86, 0.48], "Si105": [-0.26, -1.91, -2.36], "Si122": [3.01, 0.76, 0.91], "O200": [-0.86, -2.89, -1.18], "O188": [0.24, 3.56, -0.37], "O158": [-0.43, 3.0, 2.02], "O171": [1.2, 2.45, -2.53], "O179": [3.71, -0.7, 0.84], "O198": [-0.09, -3.79, 1.23], "H106": [-2.54, 0.1, -3.18], "O173": [3.74, 1.69, -0.21]}}, "change of HSE06's formation energy in a cell of twice the area, eV": 0.0, "higher_forms_without_the_electronic_search": {"r²SCAN": [{"eV_higher": 0.21, "net_spin_moment_mu_B": 0, "new_bonds_angstrom": {"Si100–O174": 1.65, "Si105–Ge209": 2.49, "O169–Ge209": 1.75, "O172–Ge209": 1.77, "O206–Ge209": 1.8}, "broken_bonds_angstrom": {"Si100–Si105": 2.94}}, {"eV_higher": 0.69, "net_spin_moment_mu_B": 0, "new_bonds_angstrom": {"Ge103–O174": 1.83, "Si105–Ge209": 2.42, "O169–Ge209": 1.76, "O172–Ge209": 1.76, "O206–Ge209": 1.8}, "broken_bonds_angstrom": {"Ge103–Si105": 3.14}}]}}], "to_add_to_HSE06's_formation_energies_eV": {"with Si from amorphous SiO₂ that is in equilibrium with the element O": -8.58}, "charges_tried_and_not_held": {"HSE06": {"−1": "an electron lay in the stack's own empty states, wholly or in part"}, "r²SCAN": {"−1": "an electron lay in the stack's own empty states, wholly or in part", "−2": "an electron lay in the stack's own empty states, wholly or in part"}}, "agreement_of_the_functionals": {"formation_energies_of_one_sign": "1 of 1"}, "run_times": ["r²SCAN relaxation in our DFT code (208 atoms): 57 s on 16 vCPUs (AMD EPYC).", "search of the defect's forms with the learned potential PET-MAD, 2 runs (208 atoms): 140 to 197 s each on 16 vCPUs (Intel Xeon).", "r²SCAN single point with a search for lower states in our DFT code (208 atoms): 113 s on 16 vCPUs (AMD EPYC).", "r²SCAN rough single points on the proposed forms in our DFT code, 2 runs (208 atoms): 29 to 102 s each on 16 vCPUs (AMD EPYC 9755).", "r²SCAN relaxation in our DFT code, 8 runs (208 atoms): 10 to 22 s each on one H100.", "relaxations with a learned potential, and not DFT, 2 runs (208 atoms): 4 to 16 s each on one shared H100.", "r²SCAN single point with a search for lower states in our DFT code (208 atoms): 11 s on one H100.", "HSE06 relaxation in our DFT code (208 atoms): 292 s on 16 vCPUs (AMD EPYC).", "HSE06 single point with a search for lower states in our DFT code (208 atoms): 31 s on one H200.", "HSE06 relaxation in our DFT code, 3 runs (208 to 416 atoms): 16 to 48 s each on one H100.", "HSE06 single point with a search for lower states in our DFT code (208 atoms): 40 s on one H100.", "HISS single point with a search for lower states in our DFT code, 2 runs (208 atoms): 64 to 78 s each on one H100.", "TASK single point with a search for lower states in our DFT code (208 atoms): 11 s on one H100.", "TASK single point with a search for lower states in our DFT code (208 atoms): 99 s on 16 vCPUs (AMD EPYC).", "HSE06 relaxation in our DFT code (416 atoms): 37 s on one H200."]}